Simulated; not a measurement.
{"formula": "TaCrB4", "space_group": "P6/mmm", "property": "plasma frequency and Fermi velocity", "method": {"name": "r²SCAN", "program": "The DFT code and BoltzTraP2 26.3.1", "known_error": "In our tests on 28 metals, its plasma frequencies missed the measured ones by 13% in the median and were mostly too high, most of all in the magnets Fe and FeSn, at 1.7 and 2.6 times the measured."}, "notes": ["BoltzTraP2 interpolated the bands from 1056 irreducible k-points. The sums over the Fermi surface are at 300 K, without spin–orbit coupling. The plasma frequency is Drude's, unscreened. All electrons are taken to have one mean free path λ, which isn't calculated. Correlations that make electrons heavier are left out.", "These are the figures of the magnetic order that is given, and can change much with that order.", "The remaining notes are on the crystal's structure and ground state.", "r²SCAN puts the magnetic metals Cr, Fe and Co too low in energy beside many of their compounds, so one that has been made can seem unstable, most of all where that element is among its competing phases.", "r²SCAN can give a metal moments that are too large, or that the real one lacks, and can choose the wrong order."], "structure": {"cell": {"a": 3.041, "c": 6.433}, "sites": [["Ta", "1a", 0, 0, 0], ["Cr", "1b", 0, 0, 0.5], ["B", "4h", "1/3", "2/3", 0.2618]], "relaxed_in": "r²SCAN", "starting_structure": "a calculated one from the Materials Project"}, "values": {"plasma_frequency_eV": 3.67, "rms_fermi_velocity_1e5_m_per_s": 4.73, "resistivity_times_mean_free_path_1e-16_ohm_m2": 19.7, "lowest_plasma_frequency_eV": 3.33, "highest_plasma_frequency_eV": 3.83, "resistivity_times_mean_free_path_along_best_axis_1e-16_ohm_m2": 18.0, "resistivity_times_mean_free_path_along_worst_axis_1e-16_ohm_m2": 24.3}, "ground_state": {"method": "r²SCAN", "program": "dft", "energy_above_hull_meV_per_atom": 7, "magnetic_order": "antiferromagnetic"}, "notes_on_the_results": {"notes": ["The plasma frequency is 3.83 eV in the ab plane and 3.33 along c, with a root mean square of 3.67. On their own k-mesh, these sums have 0.20 states per eV and atom at the Fermi level.", "The resistivity times λ is 18.0 × 10⁻¹⁶ Ω m² in the ab plane and 24.3 along c, with a harmonic mean of 19.7."]}, "run_times": {"this_property": ["r²SCAN single point with band energies, 7 runs (12 atoms, 1,024 k-points, spin-polarised): from 9 s (bands at 81 k-points) to 26 s (bands at 1,056 k-points) on 16 vCPUs (AMD EPYC), summing to 1.9 min.", "BoltzTraP2, band interpolation and Boltzmann transport, 4 runs (12 atoms, 12 bands): from 9 s (364 irreducible k-points) to 21 s (1,056 irreducible k-points) on 4 vCPUs (AMD EPYC), summing to 51 s.", "Together these used 33 vCPU-minutes."]}}